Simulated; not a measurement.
{"series": "A molecule breaks one of a surface atom's bonds (the proton's relay: none; the surface: Si(100)-(2×1), with one NH₂ and one H on each dimer, and every NH₂ on the same side of the row; the site: 1; the bond: to *Si (a back bond); the atom's end groups: (NH₂); the atom's bonds to the solid: 3)", "what_changes": "the etchant", "about": "These values are gathered from the members' own records, and the series may have further members that aren't given here. A pair of members is compared in the methods that have both. The methods disagree on it if two put it in opposite orders, each by more than any stated margin, and it's otherwise too close to tell if one is within that margin. Signs are counted likewise. A percentage is null where the mean size is within the margin. Agreement between methods doesn't show that they're right.", "quantities": [{"quantity": "the adsorption energy, in eV"}, {"quantity": "the reaction energy, in eV", "methods_and_checks": [{"for": ["HBr", "HF"], "about": "Plane-wave PAW DFT on slabs in VASP 6.6.1, with no zero-point terms. A learned potential proposed the structures, r²SCAN+rVV10 converged them, and any other method is a single point on those. Where 17 saddles from the same search were set against experiments, mostly for small molecules on silicon and metals, r²SCAN+rVV10's energy from the gas was off by 0.38 eV on average (70% of their mean size), and too low in 16. Against seven measured activation energies of eliminations from silanes, halodisilanes and germanes in the gas, r²SCAN+rVV10 with zero-point terms was off by 0.18 eV on average (8%), and missed our mark on the changes between like reactions (0.28 eV off, or about 100% of their mean size). On those molecules ωB97M-V (7%) and CCSD(T) (5%) met our marks. The highest step of one atom's removal didn't predict the measured activation energies of eight whole etches of Si and SiO₂, and missed our mark. Three of those, all by halogens or their atoms, had a stage for which no path to a stable product was found, and the other five were off by 0.8 eV on average (about 80%). These checks, and any counts of repeated searches, are from calculations in our DFT code, another code. The quickest 26 of 28 steps that were searched afresh in both codes had the same sort of outcome, though in one a search found only a part of the path. Their r²SCAN+rVV10 barriers and other energies differed by a mean 0.018 eV (under 2%), and by at most 0.05 eV but for two reaction energies (0.13 and 0.28 eV), whose searches probably found different products. The other 2 weren't compared. RPBE has no dispersion term, so can put a state that dispersion binds, as it does a large adsorbed molecule, far too high. The methods' agreement is therefore also counted without it. A value “on a cluster” is a hybrid's on the slab, corrected to the named method on a cluster that is cut from it, and so isn't independent of that hybrid's."}, {"for": ["HCl", "H₂O"], "about": "Plane-wave PAW DFT on slabs in VASP 6.6.1, with no zero-point terms. A learned potential proposed the structures, r²SCAN+rVV10 converged them, and any other method is a single point on those. Where 17 saddles from the same search were set against experiments, mostly for small molecules on silicon and metals, r²SCAN+rVV10's energy from the gas was off by 0.38 eV on average (70% of their mean size), and too low in 16. Against seven measured activation energies of eliminations from silanes, halodisilanes and germanes in the gas, r²SCAN+rVV10 with zero-point terms was off by 0.18 eV on average (8%), and missed our mark on the changes between like reactions (0.28 eV off, or about 100% of their mean size). On those molecules ωB97M-V (7%) and CCSD(T) (5%) met our marks. The highest step of one atom's removal didn't predict the measured activation energies of eight whole etches of Si and SiO₂, and missed our mark. Three of those, all by halogens or their atoms, had a stage for which no path to a stable product was found, and the other five were off by 0.8 eV on average (about 80%). These checks, and any counts of repeated searches, are from calculations in our DFT code, another code. The quickest 26 of 28 steps that were searched afresh in both codes had the same sort of outcome, though in one a search found only a part of the path. Their r²SCAN+rVV10 barriers and other energies differed by a mean 0.018 eV (under 2%), and by at most 0.05 eV but for two reaction energies (0.13 and 0.28 eV), whose searches probably found different products. The other 2 weren't compared. RPBE has no dispersion term, so can put a state that dispersion binds, as it does a large adsorbed molecule, far too high. The methods' agreement is therefore also counted without it."}], "members": [{"member": "HBr", "note": "Its path reached no stable product. In its adsorbed complex a proton is shared or has passed to a base."}, {"member": "HCl", "note": "It's to the lowest product found. The first search's product gives -0.39 eV in r²SCAN+rVV10. ", "r²SCAN+rVV10": -0.52, "HSE06-D3(BJ)": -0.42, "rev-vdW-DF2": -0.47, "RPBE": 0.18}, {"member": "HF", "note": "It's to the lowest product found. The path's own is -0.77 eV in r²SCAN+rVV10.", "r²SCAN+rVV10": -0.95, "HSE06-D3(BJ)": -0.7, "rev-vdW-DF2": -0.81, "RPBE": -0.33}, {"member": "H₂O", "note": "It's to the lowest product found. The first search's product gives -0.44 eV in r²SCAN+rVV10. ", "r²SCAN+rVV10": -0.53, "HSE06-D3(BJ)": -0.33, "rev-vdW-DF2": -0.43, "RPBE": 0.15}], "agreement": {"margin": 0.03, "all methods but RPBE": {"on_each_member's_sign": {"agree": 3, "disagree": 0}, "on_each_pair's_order": {"agree": 2, "disagree": 0, "too_close_to_tell": 1}}, "all methods": {"on_each_member's_sign": {"agree": 1, "disagree": 2}, "on_each_pair's_order": {"agree": 2, "disagree": 0, "too_close_to_tell": 1}}, "HSE06-D3(BJ) against r²SCAN+rVV10": {"on_each_member's_sign": {"agree": 3, "disagree": 0}, "on_each_pair's_order": {"agree": 2, "disagree": 0, "too_close_to_tell": 1}, "mean_difference": 0.183, "mean_absolute_difference_as_percent_of_the_mean_size": 27.5, "mean_absolute_difference_in_changes_between_members_as_percent_of_their_mean_size": 34.9}, "rev-vdW-DF2 against r²SCAN+rVV10": {"on_each_member's_sign": {"agree": 3, "disagree": 0}, "on_each_pair's_order": {"agree": 2, "disagree": 0, "too_close_to_tell": 1}, "mean_difference": 0.0967, "mean_absolute_difference_as_percent_of_the_mean_size": 14.5, "mean_absolute_difference_in_changes_between_members_as_percent_of_their_mean_size": 20.9}, "RPBE against r²SCAN+rVV10": {"on_each_member's_sign": {"agree": 1, "disagree": 2}, "on_each_pair's_order": {"agree": 2, "disagree": 0, "too_close_to_tell": 1}, "mean_difference": 0.667, "mean_absolute_difference_as_percent_of_the_mean_size": 100.0, "mean_absolute_difference_in_changes_between_members_as_percent_of_their_mean_size": 18.6}}}]}